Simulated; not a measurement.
{"formula": "K2Sn2O3", "space_group": "I2_13", "property": "infrared spectrum", "method": {"name": "r²SCAN, from the harmonic vibrations at Γ and the Born charges", "program": "dft", "known_error": "In our tests of r²SCAN on 200 measured infrared and Raman lines of 41 crystals, half of the frequencies were within 1.6% and nine in ten within 7%, soft ones worst, but no intensity was compared with a measurement."}, "notes": ["By symmetry, the optical modes are 3A + 3E, seen in Raman spectra alone; and 10T, seen in both Raman and infrared spectra.", "Only a few kinds of bond are examined in naming a mode's motion, so it may also stretch others.", "The lines are at their harmonic, transverse frequencies. Stability away from Γ wasn't calculated. Intensities are areas, averaged over directions and for a mole of the formula as it's written. A relative one has the largest as 100, and is null where symmetry forbids the line. Only the main shares of the kinetic energy are given.", "The values leave out spin–orbit coupling.", "The remaining notes are on the crystal's structure and ground state.", "The gap in r²SCAN is typically 20 to 30% too narrow, by our tests."], "values": {"infrared_active_lines": 10, "strongest_line_cm-1": 531, "its_intensity_km_per_mol": 2897, "total_intensity_km_per_mol": 5159, "highest_polar_longitudinal_frequency_cm-1": 701, "lines": [{"frequency_cm-1": 79, "symmetry": "T", "relative_intensity": 0, "raman_active": true, "kinetic_energy": "Sn 84%, O 15%"}, {"frequency_cm-1": 95, "symmetry": "T", "relative_intensity": 0, "raman_active": true, "kinetic_energy": "O 59%, K 25%, Sn 17%"}, {"frequency_cm-1": 114, "symmetry": "T", "relative_intensity": 0, "raman_active": true, "kinetic_energy": "K 96%"}, {"frequency_cm-1": 117, "symmetry": "E", "relative_intensity": null, "raman_active": true, "kinetic_energy": "K 77%, Sn 21%"}, {"frequency_cm-1": 117, "symmetry": "A", "relative_intensity": null, "raman_active": true, "kinetic_energy": "K 85%, Sn 15%"}, {"frequency_cm-1": 128, "symmetry": "T", "relative_intensity": 0, "raman_active": true, "kinetic_energy": "K 66%, O 24%"}, {"frequency_cm-1": 135, "symmetry": "T", "relative_intensity": 8, "raman_active": true, "kinetic_energy": "K 75%"}, {"frequency_cm-1": 183, "symmetry": "E", "relative_intensity": null, "raman_active": true, "kinetic_energy": "O 46%, Sn 37%, K 17%"}, {"frequency_cm-1": 186, "symmetry": "A", "relative_intensity": null, "raman_active": true, "kinetic_energy": "Sn 48%, O 44%"}, {"frequency_cm-1": 197, "symmetry": "T", "relative_intensity": 5, "raman_active": true, "kinetic_energy": "O 88%"}, {"frequency_cm-1": 208, "symmetry": "T", "relative_intensity": 1, "raman_active": true, "kinetic_energy": "Sn 74%, K 15%"}, {"frequency_cm-1": 231, "symmetry": "E", "relative_intensity": null, "raman_active": true, "kinetic_energy": "O 51%, Sn 43%"}, {"frequency_cm-1": 261, "symmetry": "A", "relative_intensity": null, "raman_active": true, "kinetic_energy": "O 56%, Sn 37%"}, {"frequency_cm-1": 290, "symmetry": "T", "relative_intensity": 13, "raman_active": true, "kinetic_energy": "O 91%"}, {"frequency_cm-1": 531, "symmetry": "T", "relative_intensity": 100, "raman_active": true, "kinetic_energy": "O 93%", "motion": "stretches Sn–O"}, {"frequency_cm-1": 657, "symmetry": "T", "relative_intensity": 50, "raman_active": true, "kinetic_energy": "O 95%", "motion": "stretches Sn–O"}]}, "structure": {"cell": {"a": 8.362}, "sites": [["K", "8a", 0.0093, 0.0093, 0.0093], ["Sn", "8a", 0.2449, 0.2449, 0.2449], ["O", "12b", 0.2668, 0, 0.25]], "relaxed_in": "r²SCAN", "starting_structure": "a calculated one from the Materials Project"}, "ground_state": {"method": "r²SCAN", "program": "dft", "energy_above_hull_meV_per_atom": 0, "magnetic_order": "none"}, "notes_on_the_results": {"notes": ["The Born charges, as means over directions and each element's atoms, are 1.17 for K, 2.31 for Sn and −2.32 for O. A line's dipole needn't follow from the mean Born charges, since their principal values run from −4.76 to −1.01 for O. A flat surface's strongest phonon polariton, at which the permittivity is −1, lies at 691 cm⁻¹, and most of its motion is that of lines of higher frequency than the one at 531 cm⁻¹."]}, "run_times": {"this_property": ["r²SCAN DFPT Γ-point phonons, permittivity and Born charges with their ground state (14 atoms, 4×4×4 k-mesh, further k-points of its own for the field's response): 67 s on 16 vCPUs (Intel Xeon)."]}}